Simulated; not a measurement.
{"formula": "Rb3Sn2Br4Cl3", "space_group": "Imm2", "property": "band gap", "method": {"name": "HSE06, without phonons or spin–orbit coupling, but for the values that name the coupling", "program": "dft", "known_error": "In our tests on 31 oxides and halides of Zn, Cd, Ga, In, Ge, Sn or Sb, HSE06's gap was nearly always narrower than the measured one, by 0.55 eV on average."}, "notes": ["The change that spin–orbit coupling makes to the gap is from HSE06 made self-consistent with it.", "If this is a halide perovskite, its gap with the coupling is far too narrow: in our tests by 0.5 eV with germanium, and in static cubic cells by 1.1 to 2.1 with tin and 1.5 with lead.", "Coordinates of k are in the reciprocal axes of the conventional cell."], "caution": "The crystal's structure or ground state is in some doubt; see the notes after the results.", "structure": {"cell": {"a": 5.545, "b": 26.937, "c": 5.887}, "sites": [["Rb", "2a", 0, 0, 0], ["Rb", "4d", 0, 0.1743, 0.1488], ["Sn", "4d", 0, 0.3961, 0.1165], ["Br", "4d", 0, 0.2929, -0.0197], ["Br", "4d", 0, 0.4154, 0.6591], ["Cl", "2b", 0, 0.5, 0.1611], ["Cl", "4d", 0, 0.1024, 0.6378]], "relaxed_in": "r²SCAN+rVV10", "starting_structure": "a calculated one from the Alexandria database"}, "values": {"band_gap_eV": 2.2, "gap_type": "direct", "valence_top_at": "zone-boundary point k = (0.5, 0, 0.5)", "conduction_bottom_at": "zone-boundary point k = (0.5, 0, 0.5)", "least_direct_gap_eV": 2.2, "band_gap_with_spin_orbit_eV": 1.99, "least_direct_gap_with_spin_orbit_eV": 1.99}, "ground_state": {"method": "r²SCAN+rVV10", "program": "dft", "energy_above_hull_meV_per_atom": 64, "band_gap_eV": 1.84, "band_gap_with_spin_orbit_eV": 1.65, "magnetic_order": "none"}, "notes_on_the_results": {"notes": ["The remaining notes are on the crystal's structure and ground state.", "The crystal's relaxation moved far from the starting structure."]}, "run_times": {"this_property": ["HSE06 single point with band energies, 2 runs (12 atoms, bands at 3 k-points): 14 s (9 k-points) and 34 s (25 k-points) on 16 vCPUs (Intel Xeon).", "HSE06+SOC single point with band energies (12 atoms, 9 k-points, bands at 3 k-points): 3.0 min on 16 vCPUs (Intel Xeon).", "Together these used 61 vCPU-minutes."]}}